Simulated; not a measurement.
{"material": "Pmmn RuB₂(110) on P4/mmm BaNb₄O₆(001)", "family": "joints between two conductors", "design": {"substrate": "BaNb4O6", "film": "RuB2", "fit": 1}, "method": "One abrupt interface between two stoichiometric slabs in vacuum, at 0 K, with the film strained to the substrate. Indices are on the axes of each space group's standard setting. Each crystal was relaxed beforehand in r²SCAN+rVV10 in VASP. The learned potential PET-MAD ranked its faces and endings, and with D3 chose the arrangement, and but for magnetic metals and some other magnets set the film's thinning and inner displacements and each slab's far face, which DFT holds as they are. r²SCAN+rVV10 in our DFT code (PAW, 480 eV, dipole correction) relaxed up to 6 Å on each side of the interface, and the same atoms of each slab alone, for up to three pairs of endings. The values are those of the pair with the highest work of separation less the cost of its two cuts, which is the potential's less what the bare slabs gain in DFT.", "check_against_measurements": {"summary": "The works were compared with published values for 30 pairs. The 6 pairs of solid elements, whose values rest on estimated surface energies, were 0.27 J/m² off (root mean square), but the 24 of a metal on a carbide, nitride or boride, mostly measured as liquid drops and then raised by 28% (the median by which the solid metals' calculated surface energies exceed their liquids' measured surface tensions), were 1.3 J/m² too high on average, and their differences hardly beat predicting none (1.15 against 1.26 J/m²). The work functions of 41 faces, nearly all of elements, were 0.31 eV off, and 0.11 eV too low on average. Works between other compounds, and the distance, are unchecked. About a fifth of the library was added after this comparison: most of its magnets, ordered alloys and semimetals, every crystal of over 24 atoms, and those with Pr, Nd or a noble gas.", "properties": {"work of separation": {"bar": "missed, with an error in a change of 1.18 J/m², against a bar of 0.45 and 1.44 for predicting no change", "least_change_taken_as_resolved": "1.45 J/m²"}, "contact potential": {"bar": "missed, with an error in a change of 0.41 eV, against a bar of 0.30 and 0.82 for predicting no change", "least_change_taken_as_resolved": "0.45 eV"}}}, "warnings": ["Nothing tests how far the two crystals would react in time, or whether this interface could be grown. Other faces, endings or oxygen contents can give very different values."], "substrate": {"formula": "BaNb4O6", "space_group": "P4/mmm", "lattice_lengths_A": [4.181, 4.181, 8.195], "face": "(001)", "cells_in_the_ending": 1, "outer_planes_before_relaxing": "NbO₂, Nb₂O at 2.1 Å", "on_the_relaxed_bare_face": "each element's outermost atom lies at a depth of 0.0 Å for O, 0.1 Å for Nb and 6.2 Å for Ba", "bare_work_function_eV": 3.16}, "film": {"formula": "RuB2", "space_group": "Pmmn", "lattice_lengths_A": [2.861, 4.645, 4.038], "face": "(110)", "cells_in_the_ending": 1, "outer_planes_before_relaxing": "B₂, Ru₂ at 0.5 Å, B₂ at 1.0 Å, B₂ at 2.4 Å", "on_the_relaxed_bare_face": "each element's outermost atom lies at a depth of 0.0 Å for B and 0.3 Å for Ru", "note": "The lattice lengths are the unstrained crystal's, and the bare levels the strained film's.", "bare_work_function_eV": 5.15}, "fit": "3 cells of RuB₂(110) on 4 of BaNb₄O₆(001), with [001] along [100], in 69.9 Å² and 178 atoms; the film is strained by +3.5% and +2.2% in the plane and −1.5% along its normal", "values": {"work_of_separation_J_per_m2": 1.46, "shortest_distance_across_A": 2.34, "contact_potential_eV": 1.99}, "standard_errors": {}, "definitions": {"work_of_separation_J_per_m2": "The energy to part the interface into two relaxed slabs, with the film still strained.", "shortest_distance_across_A": "The shortest distance between an atom of the substrate and one of the film.", "contact_potential_eV": "The film's work function less the substrate's, on the bare faces that join."}, "search": ["the learned potential PET-MAD, with D3's dispersion, relaxed 32 placings of 2 pairs of endings, and has a work of separation of 1.57 J/m² for this one", "BaNb₄O₆ ends, before relaxing and in one cell of its face, in NbO₂, Nb₂O at 2.1 Å", "RuB₂ ends, before relaxing and in one cell of its face, in B₂, Ru₂ at 0.5 Å, B₂ at 1.0 Å, B₂ at 2.4 Å"], "other_endings": ["in the same DFT with BaNb₄O₆ ending in BaO, NbO₂ at 2.0 Å, which ranks 0.20 J/m² behind: contact potential +4.00 eV and work of separation 1.26 J/m², with a bare work function of 1.15 eV for BaNb₄O₆ and B–Ba nearest across (its joined cell's furthest atom, of Ba, moved 0.30 Å)"], "bonding": "shortest distance across 2.34 Å (B–Nb, the film's atom first); contacts within 1.17 times their covalent radii and 0.7 Å of both atoms' shortest: B–Nb 11.4 per nm² at 2.34–2.71 Å, Ru–Nb 2.9 per nm² at 2.97 Å", "structure": {"cell_A": [[4.181, 0.0, 0.0], [0.0, 16.723, 0.0], [0.0, 0.0, 40.32]], "symbols": "Ba O O O Nb Nb Nb O Nb O O Ba O O O Nb Nb Nb O Nb O O Ba O O O Nb Nb Nb O Nb O O Ba O O O Nb Nb Nb O Nb O O Ba O O O Nb Nb Nb O Nb O O Ba O O O Nb Nb Nb O Nb O O Ba O O O Nb Nb Nb O Nb O O Ba O O O Nb Nb Nb O Nb O O B B Ru Ru B B B B Ru Ru B B B B Ru Ru B B B B Ru Ru B B B B Ru Ru B B B B Ru Ru B B B B Ru Ru B B B B Ru Ru B B B B Ru Ru B B B B Ru Ru B B B B Ru Ru B B B B Ru Ru B B B B Ru Ru B B B B Ru Ru B B B B Ru Ru B B", "substrate_atoms": 88, "positions_from_the_learned_potential_A": [[0.0, 0.0, 6.82], [2.09, 2.09, 6.71], [4.18, 2.09, 8.65], [2.09, 16.72, 8.65], [2.09, 2.09, 8.75], [4.18, 2.09, 10.79], [2.09, 0.0, 10.79], [4.18, 16.72, 10.76], [2.09, 2.09, 12.8], [0.0, 2.09, 12.89], [2.09, 0.0, 12.89], [0.0, 0.0, 14.88], [2.09, 2.09, 14.88], [0.01, 2.08, 16.85], [2.09, 16.72, 16.86], [2.1, 2.09, 16.95], [0.02, 2.09, 18.99], [2.11, 0.01, 19.01], [0.02, 0.0, 18.98], [2.13, 2.1, 21.12], [0.04, 2.1, 21.03], [2.11, 16.72, 21.03], [0.0, 4.18, 6.82], [2.09, 6.27, 6.71], [4.18, 6.27, 8.65], [2.09, 4.18, 8.65], [2.09, 6.27, 8.75], [4.18, 6.27, 10.79], [2.09, 4.18, 10.79], [4.18, 4.18, 10.76], [2.09, 6.27, 12.8], [0.0, 6.27, 12.89], [2.09, 4.18, 12.89], [0.0, 4.18, 14.88], [2.09, 6.27, 14.88], [4.18, 6.28, 16.87], [2.09, 4.18, 16.85], [2.09, 6.28, 16.96], [0.02, 6.27, 19.02], [2.11, 4.16, 18.99], [0.01, 4.18, 18.95], [2.11, 6.24, 21.51], [0.03, 6.26, 21.0], [2.1, 4.21, 20.99], [0.0, 8.36, 6.82], [2.09, 10.45, 6.71], [4.18, 10.45, 8.65], [2.09, 8.36, 8.65], [2.09, 10.45, 8.75], [4.18, 10.45, 10.79], [2.09, 8.36, 10.79], [4.18, 8.36, 10.76], [2.09, 10.45, 12.8], [0.0, 10.45, 12.89], [2.09, 8.36, 12.89], [0.0, 8.36, 14.88], [2.09, 10.45, 14.88], [4.17, 10.44, 16.85], [2.08, 8.36, 16.86], [2.08, 10.45, 16.95], [4.16, 10.45, 18.99], [2.08, 8.38, 19.02], [4.16, 8.36, 18.98], [2.06, 10.47, 21.12], [4.14, 10.46, 21.03], [2.07, 8.36, 21.03], [0.0, 12.54, 6.82], [2.09, 14.63, 6.71], [4.18, 14.63, 8.65], [2.09, 12.54, 8.65], [2.09, 14.63, 8.75], [4.18, 14.63, 10.79], [2.09, 12.55, 10.79], [4.18, 12.54, 10.76], [2.09, 14.63, 12.8], [0.0, 14.63, 12.89], [2.09, 12.54, 12.89], [0.0, 12.54, 14.88], [2.09, 14.63, 14.88], [4.18, 14.64, 16.86], [2.08, 12.55, 16.85], [2.09, 14.64, 16.96], [4.16, 14.63, 19.02], [2.08, 12.52, 18.99], [4.17, 12.54, 18.95], [2.07, 14.6, 21.51], [4.15, 14.62, 21.0], [2.08, 12.57, 20.99], [2.71, 1.58, 33.61], [1.48, 15.52, 33.61], [0.66, 2.44, 33.3], [3.53, 16.37, 33.3], [1.49, 0.44, 33.13], [2.71, 14.38, 33.14], [2.68, 0.05, 31.41], [1.5, 2.84, 31.41], [0.66, 0.84, 30.94], [3.52, 14.78, 30.94], [1.52, 15.57, 30.52], [2.66, 1.64, 30.52], [2.67, 15.22, 29.03], [1.51, 1.29, 29.03], [0.66, 16.02, 28.58], [3.52, 2.08, 28.58], [1.51, 2.88, 28.13], [2.67, 0.09, 28.13], [2.65, 2.52, 26.64], [1.52, 16.46, 26.64], [0.67, 14.47, 26.2], [3.53, 0.54, 26.22], [1.51, 1.31, 25.73], [2.68, 15.26, 25.74], [2.69, 0.94, 24.14], [1.52, 14.85, 24.1], [0.66, 1.69, 23.86], [3.54, 15.68, 23.88], [1.51, 16.48, 23.5], [2.63, 2.56, 23.46], [2.71, 12.73, 33.61], [1.48, 9.94, 33.61], [0.66, 13.59, 33.3], [3.53, 10.8, 33.3], [1.49, 11.59, 33.13], [2.71, 8.8, 33.14], [2.68, 11.2, 31.41], [1.5, 13.99, 31.41], [0.66, 11.99, 30.94], [3.52, 9.2, 30.94], [1.52, 10.0, 30.52], [2.66, 12.79, 30.52], [2.67, 9.65, 29.03], [1.51, 12.44, 29.03], [0.66, 10.44, 28.58], [3.52, 13.23, 28.58], [1.51, 14.03, 28.13], [2.67, 11.24, 28.13], [2.67, 13.67, 26.64], [1.53, 10.88, 26.64], [0.66, 8.91, 26.22], [3.54, 11.68, 26.21], [1.53, 12.46, 25.74], [2.68, 9.68, 25.73], [2.73, 12.09, 24.15], [1.5, 9.29, 24.14], [0.69, 12.86, 23.87], [3.53, 10.06, 23.86], [1.55, 10.92, 23.46], [2.74, 13.7, 23.45], [2.71, 7.16, 33.61], [1.48, 4.37, 33.61], [0.66, 8.01, 33.3], [3.53, 5.22, 33.3], [1.49, 6.01, 33.13], [2.71, 3.23, 33.14], [2.68, 5.63, 31.41], [1.5, 8.42, 31.41], [0.66, 6.42, 30.94], [3.52, 3.63, 30.94], [1.52, 4.43, 30.52], [2.66, 7.21, 30.52], [2.67, 4.07, 29.03], [1.51, 6.86, 29.03], [0.66, 4.87, 28.58], [3.52, 7.65, 28.58], [1.51, 8.45, 28.13], [2.67, 5.67, 28.13], [2.66, 8.1, 26.64], [1.51, 5.31, 26.64], [0.64, 3.32, 26.21], [3.52, 6.11, 26.21], [1.5, 6.89, 25.74], [2.65, 4.1, 25.74], [2.67, 6.49, 24.09], [1.45, 3.73, 24.15], [0.65, 7.31, 23.89], [3.49, 4.5, 23.87], [1.44, 5.33, 23.45], [2.67, 8.12, 23.5]], "relaxed_positions_A": [[0.0, 0.0, 6.82], [2.09, 2.09, 6.71], [4.18, 2.09, 8.65], [2.09, 16.72, 8.65], [2.09, 2.09, 8.75], [4.18, 2.09, 10.79], [2.09, 0.0, 10.79], [4.18, 16.72, 10.76], [2.09, 2.09, 12.8], [0.0, 2.09, 12.89], [2.09, 0.0, 12.89], [0.0, 0.0, 14.88], [2.09, 2.09, 14.88], [0.0, 2.09, 16.86], [2.09, 16.72, 16.87], [2.09, 2.09, 16.98], [0.02, 2.09, 18.99], [2.1, -0.01, 19.0], [0.01, -0.01, 19.0], [2.11, 2.09, 21.17], [0.03, 2.1, 20.99], [2.12, 16.72, 21.03], [0.0, 4.18, 6.82], [2.09, 6.27, 6.71], [4.18, 6.27, 8.65], [2.09, 4.18, 8.65], [2.09, 6.27, 8.75], [4.18, 6.27, 10.79], [2.09, 4.18, 10.79], [4.18, 4.18, 10.76], [2.09, 6.27, 12.8], [0.0, 6.27, 12.89], [2.09, 4.18, 12.89], [0.0, 4.18, 14.88], [2.09, 6.27, 14.88], [4.18, 6.28, 16.86], [2.09, 4.19, 16.86], [2.09, 6.27, 16.97], [0.01, 6.27, 19.01], [2.1, 4.21, 19.0], [0.01, 4.19, 18.99], [2.2, 6.29, 21.5], [0.02, 6.25, 21.01], [2.08, 4.17, 21.01], [0.0, 8.36, 6.82], [2.09, 10.45, 6.71], [4.18, 10.45, 8.65], [2.09, 8.36, 8.65], [2.09, 10.45, 8.75], [4.18, 10.45, 10.79], [2.09, 8.36, 10.79], [4.18, 8.36, 10.76], [2.09, 10.45, 12.8], [0.0, 10.45, 12.89], [2.09, 8.36, 12.89], [0.0, 8.36, 14.88], [2.09, 10.45, 14.88], [4.18, 10.46, 16.86], [2.09, 8.36, 16.87], [2.09, 10.46, 16.98], [4.16, 10.45, 18.99], [2.08, 8.35, 19.0], [4.17, 8.36, 19.0], [2.07, 10.46, 21.17], [4.15, 10.46, 20.99], [2.06, 8.36, 21.03], [0.0, 12.54, 6.82], [2.09, 14.63, 6.71], [4.18, 14.63, 8.65], [2.09, 12.54, 8.65], [2.09, 14.63, 8.75], [4.18, 14.63, 10.79], [2.09, 12.55, 10.79], [4.18, 12.54, 10.76], [2.09, 14.63, 12.8], [0.0, 14.63, 12.89], [2.09, 12.54, 12.89], [0.0, 12.54, 14.88], [2.09, 14.63, 14.88], [4.18, 14.64, 16.86], [2.09, 12.55, 16.86], [2.09, 14.63, 16.97], [4.17, 14.64, 19.01], [2.09, 12.58, 19.0], [4.17, 12.55, 18.99], [1.98, 14.65, 21.5], [4.16, 14.62, 21.01], [2.1, 12.53, 21.01], [2.71, 1.42, 33.63], [1.48, 15.35, 33.63], [0.66, 2.27, 33.32], [3.53, 16.21, 33.32], [1.49, 0.28, 33.15], [2.71, 14.21, 33.16], [2.68, -0.11, 31.43], [1.5, 2.68, 31.44], [0.66, 0.68, 30.96], [3.52, 14.62, 30.96], [1.52, 15.41, 30.54], [2.66, 1.48, 30.54], [2.67, 15.06, 29.06], [1.51, 1.12, 29.06], [0.66, 15.86, 28.61], [3.52, 1.92, 28.6], [1.51, 2.72, 28.15], [2.67, -0.07, 28.15], [2.66, 2.35, 26.65], [1.52, 16.3, 26.65], [0.65, 14.3, 26.25], [3.53, 0.36, 26.23], [1.52, 1.15, 25.73], [2.66, 15.08, 25.76], [2.7, 0.77, 24.13], [1.5, 14.69, 24.18], [0.69, 1.55, 23.84], [3.54, 15.46, 23.89], [1.53, 16.3, 23.46], [2.68, 2.38, 23.45], [2.71, 12.57, 33.63], [1.48, 9.78, 33.63], [0.66, 13.42, 33.32], [3.53, 10.63, 33.32], [1.49, 11.43, 33.15], [2.71, 8.64, 33.16], [2.68, 11.04, 31.43], [1.5, 13.83, 31.44], [0.66, 11.83, 30.96], [3.52, 9.04, 30.96], [1.52, 9.84, 30.54], [2.66, 12.62, 30.54], [2.67, 9.48, 29.06], [1.51, 12.27, 29.06], [0.66, 10.28, 28.61], [3.52, 13.07, 28.6], [1.51, 13.87, 28.15], [2.67, 11.08, 28.15], [2.66, 13.5, 26.66], [1.52, 10.71, 26.65], [0.66, 8.72, 26.23], [3.52, 11.52, 26.23], [1.5, 12.3, 25.75], [2.67, 9.51, 25.73], [2.69, 11.93, 24.15], [1.48, 9.13, 24.13], [0.66, 12.7, 23.89], [3.5, 9.91, 23.84], [1.51, 10.75, 23.45], [2.67, 13.53, 23.44], [2.71, 6.99, 33.63], [1.48, 4.2, 33.63], [0.66, 7.85, 33.32], [3.53, 5.06, 33.32], [1.49, 5.85, 33.15], [2.71, 3.07, 33.16], [2.68, 5.47, 31.43], [1.5, 8.25, 31.44], [0.66, 6.25, 30.96], [3.52, 3.47, 30.96], [1.52, 4.26, 30.54], [2.66, 7.05, 30.54], [2.67, 3.91, 29.06], [1.51, 6.7, 29.06], [0.66, 4.71, 28.61], [3.52, 7.49, 28.6], [1.51, 8.29, 28.15], [2.67, 5.5, 28.15], [2.67, 7.93, 26.65], [1.52, 5.14, 26.66], [0.66, 3.16, 26.23], [3.54, 5.94, 26.25], [1.52, 6.71, 25.76], [2.68, 3.94, 25.75], [2.68, 6.33, 24.18], [1.49, 3.56, 24.15], [0.64, 7.1, 23.9], [3.53, 4.33, 23.89], [1.51, 5.17, 23.44], [2.65, 7.93, 23.46]], "largest_force_eV_per_A": 0.058}, "run_times": ["structure search with the learned potential PET-MAD and D3 (178 atoms): 352 s on 16 vCPUs (AMD EPYC).", "r²SCAN+rVV10 relaxation of a slab in our DFT code, 5 runs (88 to 178 atoms): 96 to 1,191 s each on 16 vCPUs (AMD EPYC, Intel Xeon).", "r²SCAN+rVV10 single point of a slab in our DFT code, 5 runs (88 to 178 atoms): 32 to 346 s each on 16 vCPUs (AMD EPYC, Intel Xeon)."]}